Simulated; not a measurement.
{"material": "amorphous Tm₂O₃ on 4H-SiC", "family": "amorphous insulators on GaN and silicon carbide", "design": {"channel": "4H-SiC", "host": "Tm", "guest": null, "share": 0.5, "nitrogen": 0}, "what": "one cell of amorphous Tm₂O₃", "formula": "Tm40O60", "method": "Quenched from the melt with the learned potential PET-MAD, which also gave the vibrations, and relaxed with its cell in r²SCAN (our DFT code). The gap with vibrations is from one snapshot, so its difference from the gap at rest is noisy. A gap is at Γ. It passes over one filled level for every 20 anions, and up to as many empty ones that are spread over fewer than ten atoms. The optical permittivity is from r²SCAN in VASP.", "check_against_measurements": {"summary": "Barriers for holes were compared with 18 photoemission values from three groups, mostly of simple oxides on GaN. A change of insulator within one group's values was 0.63 eV off, against 1.03 eV for predicting no change, but among the metal oxides alone it was hardly better than predicting no change. Barriers for electrons failed the same check (1.6 eV off, no better than no change), and oxynitrides, the interface's own dipole and the other properties are unchecked.", "properties": {"barrier for holes": {"bar": "missed, with an error in a change of 0.63 eV, where 0.5 was allowed and predicting no change gives 1.03", "least_change_taken_as_resolved": "0.65 eV"}}, "failed": {"barrier for electrons": "an error in a change of 1.63 eV, against a bar of 0.50 and 1.60 for predicting no change"}}, "known_limit": "Against 12 measured cases on GaN and SiC, ten of this method's conduction edges were within about 0.8 eV, as often high as low. MgO's was about 3 eV too low, and that of an oxide of Al and Ti 1.5 eV too high. So a change in the barrier for electrons between insulators was no better than predicting none. Where our DFT code holds a lanthanide's 4f shell in the core, it uses pslibrary's PAW files with an added f projector. That projector was set by agreement with VASP, so a repeat in VASP isn't wholly independent.", "caveats": ["The learned potential treated Tm as Lu. DFT has Tm with its 4f shell in the core, so the edges leave out any 4f levels.", "By our own rule, a cell is partly crystallised if its cations' strongest Bragg peak is over half a perfect crystal's. Glassy ones have 0.15 to 0.4 of it, and some lie between.", "The hybrid's gaps of these glasses can miss those of real films by about 2 eV either way. Silica's is 9.9 eV against a measured 8.9 (Afanas'ev and Stesmans, 2000), and MgO's barriers on GaN are 2.3 eV for holes and 0.1 for electrons, against a measured 1.2 and 2.8 (Supardan and colleagues, 2019)."], "quench_ps": 15.3, "partly_crystallised": true, "density_g_cm3": 9.058, "optical_permittivity_zz": 3.769, "gap_ev": {"r2scan": 4.318, "hse06": 5.306, "dielectric_dependent_pbe0": 6.181, "dielectric_dependent_pbe0_with_vibrations": 6.045}, "cations": {"Tm": {"anions_around": 6.2, "median_bond_angstrom": 2.234}}, "largest_force_left_ev_angstrom": 0.007, "structure_from_learned_potential": {"lattice_angstrom": [[11.203, 0.0, 0.0], [0.0, 11.203, 0.0], [0.0, 0.0, 11.203]], "sites_fractional": [["O", 0.1523, 0.7897, 0.8027], ["Tm", 0.9256, 0.7307, 0.1713], ["O", 0.2157, 0.5312, 0.8438], ["O", 0.9014, 0.3715, 0.2973], ["Tm", 0.0165, 0.6513, 0.4457], ["Tm", 0.4601, 0.6604, 0.3848], ["O", 0.8823, 0.8509, 0.7314], ["Tm", 0.7373, 0.5535, 0.4135], ["O", 0.6893, 0.1089, 0.188], ["O", 0.2358, 0.2246, 0.0446], ["Tm", 0.0534, 0.4095, 0.1933], ["O", 0.7749, 0.1841, 0.413], ["Tm", 0.8681, 0.475, 0.9749], ["O", 0.2266, 0.457, 0.097], ["O", 0.7808, 0.1218, 0.7124], ["Tm", 0.5292, 0.7954, 0.8292], ["Tm", 0.3585, 0.1127, 0.9242], ["Tm", 0.2523, 0.14, 0.3984], ["O", 0.3436, 0.7611, 0.2729], ["Tm", 0.6408, 0.0418, 0.8185], ["O", 0.9752, 0.0788, 0.9826], ["O", 0.4744, 0.196, 0.0612], ["Tm", 0.7477, 0.2543, 0.5863], ["Tm", 0.7553, 0.2843, 0.2265], ["O", 0.5856, 0.9822, 0.3742], ["O", 0.9917, 0.3343, 0.023], ["O", 0.7332, 0.1558, 0.948], ["O", 0.3796, 0.4913, 0.3212], ["O", 0.0156, 0.5758, 0.0934], ["Tm", 0.6271, 0.8034, 0.1152], ["Tm", 0.9861, 0.9465, 0.5988], ["O", 0.4976, 0.4299, 0.8104], ["Tm", 0.6176, 0.5363, 0.1267], ["O", 0.9399, 0.3048, 0.5685], ["O", 0.6363, 0.418, 0.2958], ["O", 0.7233, 0.3877, 0.0672], ["O", 0.4142, 0.6661, 0.754], ["O", 0.5139, 0.1864, 0.8117], ["O", 0.2127, 0.9904, 0.9961], ["Tm", 0.8151, 0.0253, 0.0656], ["Tm", 0.3071, 0.8725, 0.1149], ["Tm", 0.5673, 0.5485, 0.6706], ["Tm", 0.357, 0.3291, 0.155], ["O", 0.4831, 0.9247, 0.1238], ["O", 0.0376, 0.3318, 0.7834], ["O", 0.6082, 0.6658, 0.5112], ["Tm", 0.8234, 0.7482, 0.8791], ["O", 0.0949, 0.7544, 0.2807], ["Tm", 0.1034, 0.6614, 0.9371], ["Tm", 0.2484, 0.4718, 0.479], ["O", 0.5282, 0.6839, 0.9956], ["O", 0.1346, 0.2471, 0.2782], ["O", 0.2591, 0.2834, 0.5363], ["O", 0.7717, 0.6433, 0.0502], ["O", 0.975, 0.8132, 0.9921], ["O", 0.5341, 0.2064, 0.5577], ["O", 0.2269, 0.9988, 0.2525], ["Tm", 0.1069, 0.1082, 0.1313], ["Tm", 0.2258, 0.6172, 0.213], ["O", 0.6658, 0.423, 0.5479], ["O", 0.7917, 0.876, 0.1902], ["O", 0.3338, 0.9883, 0.4891], ["Tm", 0.7732, 0.0001, 0.3408], ["O", 0.039, 0.0708, 0.7429], ["O", 0.2643, 0.7001, 0.0403], ["Tm", 0.4137, 0.2981, 0.6914], ["O", 0.7992, 0.3788, 0.8132], ["Tm", 0.5108, 0.0161, 0.538], ["Tm", 0.9683, 0.218, 0.3924], ["O", 0.2649, 0.2337, 0.7942], ["Tm", 0.5949, 0.3064, 0.9402], ["O", 0.8417, 0.9021, 0.4856], ["O", 0.6794, 0.6828, 0.7626], ["O", 0.0978, 0.8052, 0.5399], ["Tm", 0.5105, 0.3537, 0.4274], ["O", 0.4554, 0.9605, 0.8677], ["O", 0.8731, 0.6373, 0.3217], ["Tm", 0.0697, 0.9422, 0.8806], ["O", 0.6046, 0.6705, 0.2583], ["Tm", 0.5112, 0.0803, 0.2185], ["O", 0.425, 0.457, 0.567], ["O", 0.4753, 0.438, 0.0512], ["O", 0.602, 0.9088, 0.6689], ["O", 0.7013, 0.8932, 0.9453], ["O", 0.9431, 0.5929, 0.8424], ["Tm", 0.9408, 0.4749, 0.6853], ["Tm", 0.2291, 0.6771, 0.6766], ["Tm", 0.7451, 0.7838, 0.6048], ["Tm", 0.3886, 0.564, 0.9289], ["O", 0.0812, 0.0948, 0.4935], ["Tm", 0.2246, 0.8504, 0.4006], ["O", 0.1091, 0.5412, 0.597], ["O", 0.4139, 0.2223, 0.314], ["O", 0.859, 0.6087, 0.5612], ["O", 0.1225, 0.5153, 0.3432], ["Tm", 0.8958, 0.2046, 0.8466], ["Tm", 0.1629, 0.3562, 0.9222], ["O", 0.2984, 0.676, 0.4926], ["Tm", 0.1152, 0.2185, 0.6539], ["O", 0.9262, 0.0997, 0.2319]]}, "structure_after_r2scan": {"lattice_angstrom": [[11.238, 0.204, -0.018], [0.204, 11.237, -0.056], [-0.018, -0.056, 11.208]], "sites_fractional": [["O", 0.1518, 0.7849, 0.8073], ["Tm", 0.9258, 0.7317, 0.1726], ["O", 0.2183, 0.5281, 0.845], ["O", 0.8927, 0.3796, 0.3063], ["Tm", 0.0162, 0.6573, 0.4489], ["Tm", 0.4607, 0.6551, 0.3864], ["O", 0.879, 0.8486, 0.7291], ["Tm", 0.7452, 0.5443, 0.4049], ["O", 0.688, 0.1101, 0.1878], ["O", 0.2388, 0.2257, 0.0491], ["Tm", 0.046, 0.4163, 0.2006], ["O", 0.7758, 0.1855, 0.417], ["Tm", 0.8671, 0.474, 0.9721], ["O", 0.2197, 0.4569, 0.1016], ["O", 0.7871, 0.1143, 0.7107], ["Tm", 0.5287, 0.7945, 0.8265], ["Tm", 0.3609, 0.1138, 0.9262], ["Tm", 0.2513, 0.1409, 0.3975], ["O", 0.3444, 0.7622, 0.2756], ["Tm", 0.644, 0.0386, 0.8153], ["O", 0.9741, 0.0789, 0.9853], ["O", 0.4769, 0.1998, 0.0604], ["Tm", 0.7496, 0.2553, 0.5935], ["Tm", 0.7614, 0.2813, 0.2192], ["O", 0.5886, 0.9862, 0.3726], ["O", 0.9906, 0.3312, 0.0306], ["O", 0.7341, 0.154, 0.9451], ["O", 0.3776, 0.4901, 0.3173], ["O", 0.0086, 0.5747, 0.09], ["Tm", 0.6273, 0.8026, 0.1163], ["Tm", 0.9784, 0.9501, 0.6032], ["O", 0.5006, 0.4297, 0.8077], ["Tm", 0.6154, 0.5366, 0.1231], ["O", 0.9413, 0.3018, 0.5739], ["O", 0.6346, 0.4145, 0.2902], ["O", 0.7245, 0.3872, 0.062], ["O", 0.4148, 0.6657, 0.7517], ["O", 0.5147, 0.1857, 0.8112], ["O", 0.2145, 0.9933, 0.997], ["Tm", 0.8151, 0.0225, 0.0642], ["Tm", 0.3065, 0.8712, 0.1167], ["Tm", 0.5722, 0.5454, 0.6682], ["Tm", 0.359, 0.3348, 0.157], ["O", 0.4797, 0.9274, 0.1216], ["O", 0.0371, 0.3312, 0.7887], ["O", 0.6106, 0.661, 0.5096], ["Tm", 0.8239, 0.7485, 0.8771], ["O", 0.0935, 0.757, 0.2823], ["Tm", 0.1027, 0.658, 0.9389], ["Tm", 0.2483, 0.4686, 0.4777], ["O", 0.5248, 0.6867, 0.9947], ["O", 0.1282, 0.2506, 0.2827], ["O", 0.2596, 0.2821, 0.5407], ["O", 0.768, 0.6436, 0.0483], ["O", 0.973, 0.8149, 0.992], ["O", 0.5385, 0.2071, 0.5606], ["O", 0.2239, 0.0013, 0.252], ["Tm", 0.1049, 0.1168, 0.1301], ["Tm", 0.2286, 0.6172, 0.2171], ["O", 0.6675, 0.4219, 0.5423], ["O", 0.7898, 0.8774, 0.1902], ["O", 0.3364, 0.9885, 0.4858], ["Tm", 0.7744, 0.0025, 0.3419], ["O", 0.0402, 0.0708, 0.747], ["O", 0.2616, 0.6977, 0.0434], ["Tm", 0.4133, 0.2999, 0.6917], ["O", 0.7985, 0.3768, 0.8029], ["Tm", 0.5121, 0.0176, 0.5364], ["Tm", 0.9664, 0.2194, 0.3958], ["O", 0.2669, 0.2345, 0.7968], ["Tm", 0.5925, 0.3048, 0.94], ["O", 0.8433, 0.8965, 0.4835], ["O", 0.6814, 0.6819, 0.7598], ["O", 0.0986, 0.809, 0.5457], ["Tm", 0.5168, 0.3498, 0.4262], ["O", 0.4576, 0.9632, 0.8605], ["O", 0.8752, 0.6406, 0.3222], ["Tm", 0.073, 0.9413, 0.8847], ["O", 0.6043, 0.6684, 0.2578], ["Tm", 0.5111, 0.0817, 0.217], ["O", 0.4273, 0.4569, 0.5634], ["O", 0.4727, 0.4407, 0.0484], ["O", 0.6041, 0.9073, 0.6651], ["O", 0.6988, 0.8923, 0.9457], ["O", 0.9436, 0.5896, 0.8425], ["Tm", 0.9419, 0.4743, 0.6837], ["Tm", 0.228, 0.6768, 0.6751], ["Tm", 0.7458, 0.7785, 0.5993], ["Tm", 0.3894, 0.5672, 0.9249], ["O", 0.0831, 0.0939, 0.495], ["Tm", 0.2224, 0.853, 0.4036], ["O", 0.1105, 0.5419, 0.5971], ["O", 0.4112, 0.2229, 0.3158], ["O", 0.8599, 0.6048, 0.5575], ["O", 0.1213, 0.5204, 0.3446], ["Tm", 0.8974, 0.2013, 0.8464], ["Tm", 0.1627, 0.3568, 0.927], ["O", 0.2943, 0.6744, 0.4892], ["Tm", 0.1176, 0.216, 0.6577], ["O", 0.9212, 0.1091, 0.2303]]}, "run_times": ["r²SCAN and HSE06 on the channel's crystal in our DFT code (8 atoms): 8 s on 16 vCPUs (Intel Xeon).", "melt, quench and vibrations of the glass with PET-MAD, 6 runs (100 atoms): 1,040 to 2,305 s each on 4 vCPUs (AMD EPYC, Intel Xeon).", "r²SCAN relaxation of the glass in our DFT code, 6 runs (100 atoms): 101 to 878 s each on 16 vCPUs (AMD EPYC, Intel Xeon).", "levels of the glass in our DFT code, once with HSE06 and twice with dielectric-dependent PBE0, 6 runs (100 atoms): 205 to 472 s each on 16 vCPUs (AMD EPYC, Intel Xeon).", "melt and quench of the insulator on the channel with PET-MAD, 10 runs (270 atoms): 822 to 1,929 s each on 16 vCPUs (AMD EPYC, Intel Xeon).", "r²SCAN relaxation of the stack in our DFT code, 10 runs (366 atoms): 177 to 464 s each on 16 vCPUs (AMD EPYC, Intel Xeon)."]}